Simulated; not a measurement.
{"formula": "Pr2O2Te", "space_group": "I4/mmm", "property": "point defect", "of": {"defect": "Ni on Pr's site"}, "method": {"name": "r²SCAN supercell at one k-point, searched from several starting structures in PBEsol, corrected for its size, and set against HSE06's band edges", "program": "VASP 6.6.1, with our DFT code for the band edges and the permittivity, and pydefect 0.10.1 for the correction", "known_error": "Twenty-nine levels of Ti to Cu, nearly all in tetrahedral semiconductors, were 0.2 eV from measured ones on average, but both in gaps of over 3.5 eV were 0.8 too high; formation energies were 0.5 eV off for Schottky and Frenkel pairs, nearly all in halides, and a like calculation of neutral oxygen vacancies was 0.8 eV off."}, "notes": ["Charges from +1 to −3 were calculated, in a supercell of 60 atoms whose images lie 11.6 Å apart. There, at one mean-value k-point, away from Γ, VASP relaxed 21 defect structures with PBEsol, and then, with r²SCAN, the best at each charge that the defect held. A relaxation stops, often at its first step in the second functional, once it is predicted to gain under 4 meV more in the first or 8 meV in the second, and that gain is counted. One that runs out of steps may have up to 50 meV left. The size correction (after Kumagai and Oba) uses a static permittivity of 14 to 23 by axis.", "Only the nearest neighbours are listed, so longer bonds may be left out.", "The remaining notes are on the crystal's structure and ground state.", "Pr is calculated as trivalent, with its 4f electrons held in the core, so their moment and levels are left out. Its PAW file is pslibrary's, regenerated with an added f projector that was set by agreement with VASP.", "Pr's filled 4f level can really lie above the anions' bands, and narrow the gap greatly.", "The gap in r²SCAN is usually too narrow, unless a real 4f level lies inside it.", "With spin–orbit coupling a gap in r²SCAN is usually too narrow, so it needn't be nearer the real one than the gap without.", "The ground state's values with spin–orbit coupling are our DFT code's without it, plus the changes that VASP finds in r²SCAN, since our DFT code can't add it with our PAW files that hold 4f electrons in the core."], "caution": "Some of these results are doubtful; see the notes after them.", "structure": {"cell": {"a": 4.097, "c": 13.063}, "sites": [["Pr", "4e", 0, 0, 0.3406], ["O", "4d", 0, 0.5, 0.25], ["Te", "2a", 0, 0, 0]], "relaxed_in": "r²SCAN", "starting_structure": "a measured one from the Crystallography Open Database"}, "values": {"stable_charges": null, "transition_levels": null, "formation_energy_with_fermi_level_at_valence_band_top_eV": null, "formation_energy_with_fermi_level_in_mid_gap_eV": null}, "ground_state": {"method": "r²SCAN", "program": "our DFT code", "energy_above_hull_meV_per_atom": 0, "magnetic_order_without_4f_moments": "none"}, "notes_on_the_results": {"notes": ["The band edges are HSE06's, by our DFT code, 2.4 eV apart. Aligned by the mean electrostatic potential, HSE06's valence-band top lies 0.27 eV below r²SCAN's, and its conduction-band bottom 0.03 eV above r²SCAN's, whose gap is 2.06 eV with the supercell's settings. These values leave out spin–orbit coupling, which narrows the ground state's gap by 0.12 eV. The 4f electrons of Pr are held in the core, so any band edge, level or trapping that they would bring is left out. Unless it is said below, a deep level stays put while those edges move, so its depth changes by that edge's shift.", "The defect's levels aren't settled, since at a charge of 0, −1 and −3 a run didn't finish or didn't settle.", "The study goes on without counting those runs of the defect, so none of the numbers below is settled. As the Fermi level rises through the gap, the defect's charge goes from 0 to −1, then −2. (0/−1) lies 0.63 eV above the valence-band top and 1.73 eV below the conduction-band bottom: its hole traps itself on a single Ni (one with 4 O neighbours). That comes from the closed shell's own orbital, counted from the band edge, which avoids the self-interaction that spreads such a carrier. This level moves with that edge, so HSE06's shift is no part of its depth. (−1/−2) lies 1.57 eV above the valence-band top and 0.79 eV below the conduction-band bottom.", "At a charge of −1, it has 4 O at 1.92 Å, where Pr had 4 O at 2.37 Å, and lies 1.1 Å off the site. At a charge of −2, with one unpaired electron and 86% of the atoms' spin on one Ni, it has 4 O at 2.06 Å, where Pr had 4 O at 2.37 Å, and lies 1.2 Å off the site. At a charge of 0 the defect has the trapped hole. 86% of its orbital is on one Ni, with 9% on one Te nearby. The Ni's 4 bonds to O, of 1.92 Å, shorten by 0.02 Å.", "Formation energy, not settled: 1.34 eV with the Fermi level in mid-gap (1.88 eV at the valence-band top and −0.63 eV at the conduction-band bottom), under the conditions of growth that favour the defect most, with chemical potentials, counted from the elements at 0 K, of −0.19 eV for Ni and −5.41 eV for Pr, in equilibrium with solid Pr₂O₃ from the Materials Project, solid Ni₃Te₄ (structure by analogy) and solid NiTe₂ from the Materials Project. Where the energy is below zero, the defect would form until it had moved the Fermi level. The competing phases have Pr only as trivalent, so a real phase with another valence could raise the defect's least cost.", "At a charge of −2 the defect can capture a hole from the valence-band top, which frees 1.57 eV. Its luminescence isn't settled, since its levels aren't, so these numbers are only for information. The atoms then move, by 2.0 amu^½ Å in mass-weighted distance, and give 0.94 eV to phonons, so the emission peaks at 0.63 eV. Of that relaxation, 0.22 eV is the correction for the cell's size, mostly for the ions' polarisation beyond it. The motion and its forces are only those within the cell. By the forces that set off that motion, the phonons' mean energy is 55 meV, and so the Huang–Rhys factor is 17. That makes the band 0.53 eV wide at half its height in the cold, and 0.60 eV at 300 K. The two states' parabolas cross 0.11 eV up, which is the classical barrier to capture without light. Any error in HSE06's gap passes into these energies.", "At a charge of +1, 0, −1 and −3 at least one starting structure didn't settle, or rearranged the whole cell, and is left out. Where Ni has a partly filled d or f shell, its levels are less sure, since r²SCAN misplaces such a shell. At a charge of +1 a state with four unpaired electrons lay lowest in PBEsol, but had some of its charge in a band. So the one that was kept, with no unpaired electrons, may be an excited state, and that charge more stable than it seems. A real Pr ion may take a hole itself, and turn tetravalent, so a state or level that has holes on other atoms may not be real.", "The remaining notes are on the crystal's structure and ground state.", "The ground state's band edges weren't searched for again with spin–orbit coupling, so its gap with that may be too wide."]}, "run_times": {"this_property": ["Our DFT code, r²SCAN single point (5 atoms, 100 k-points): 9 s on 4 vCPUs (Intel Xeon).", "Our DFT code, HSE06 single point with band energies (5 atoms, 147 k-points, bands at 4 k-points): 44 s on 16 vCPUs (AMD EPYC).", "Our DFT code, r²SCAN single point with band energies (5 atoms, 147 k-points, bands at 4 k-points): 11 s on 4 vCPUs (Intel Xeon).", "Our DFT code, r²SCAN DFPT Γ-point phonons, permittivity and Born charges with their ground state (5 atoms, 147 k-points, 256-point k-mesh for the field's response in a reduced basis, 1,872-point k-mesh for the sum of the electric susceptibility): 3.2 min on 4 vCPUs (Intel Xeon).", "pydefect, finite-size charge corrections, 28 runs: 2 to 4 s each on 4 vCPUs, summing to 61 s.", "Its runs, timed or not, include those on the perfect crystal, and any on an element, but not those behind its hull of competing phases."]}}